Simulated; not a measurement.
{"formula": "MnRu6Ga5", "space_group": "Cmmm", "property": "magnetic ground state among collinear orders", "method": {"name": "r²SCAN", "program": "dft", "known_error": "On metals of V to Ni other than oxides and halides in our tests, it told rightly whether a magnet has a net moment or is an antiferromagnet in 82 of 96, made strong magnets' net moments 14% too large on average, and gave moments to 13 of 22 that have no magnetic order. Its competing phases and elements may have used any of our builds. Put on one zero, their energies agreed within 0.13 meV per atom in nine of ten, but about one magnetic run in fifty ended in another state."}, "notes": ["The moments are spins alone, and a site's is that within a sphere whose radius is about 0.4 of its atom's shortest bond.", "A label such as Ru2 counts that element's sites, in the structure's order.", "Plain r²SCAN's moments in the antiferromagnetic metals that we tested were about right where the measured ones are large, but 1 to 2 μB too high where those are about 2 μB or less. Plain r²SCAN also gives moments, small or large, to many metals that have no magnetic order."], "caution": "Some of these results are doubtful; see the notes after them.", "values": {"magnetic_order": "antiferromagnetic", "kind_of_order_is_decided_in_this_method": true, "net_moment_μB_per_formula_unit": 0.0, "site_moments_μB": {"Mn": [3.13, -3.13], "Ru2": [0.12, -0.12]}, "list_of_orders": [{"order": "the ground state's order (spins opposed in all of the Mn–Mn pairs at 4.23 Å, none at 5.99 Å and half at 6.69 Å)", "energy_meV_per_magnetic_atom": -6.0}, {"order": "spins opposed in none of the Mn–Mn pairs at 4.23 Å, none at 5.99 Å and all at 6.69 Å", "energy_meV_per_magnetic_atom": -0.4}, {"order": "parallel spins", "energy_meV_per_magnetic_atom": 0}, {"order": "spins opposed in none of the Mn–Mn pairs at 4.23 Å, all at 5.99 Å and none at 6.69 Å", "energy_meV_per_magnetic_atom": 5.1}]}, "structure": {"cell": {"a": 4.23, "b": 12.697, "c": 5.992}, "sites": [["Mn", "2a", 0, 0, 0], ["Ru", "4l", 0, 0.5, 0.251], ["Ru", "8n", 0, 0.1669, 0.2499], ["Ga", "2d", 0, 0, 0.5], ["Ga", "4i", 0, 0.3365, 0], ["Ga", "4j", 0, 0.3345, 0.5]], "relaxed_in": "r²SCAN", "starting_structure": "a calculated one from the Alexandria database"}, "ground_state": {"method": "r²SCAN", "program": "dft", "energy_above_hull_meV_per_atom": 0}, "notes_on_the_results": {"notes": ["By their coarse meshes of k-points, the list's energies can be several meV off.", "Spins are opposed in all of the Mn–Mn pairs at 4.23 Å and in none at 5.99 Å. The spins form alternating (110) layers, 4.0 Å apart.", "This is the lowest state found from seven collinear starts. The list's distances and energies, per Mn, are from rougher runs with fewer k-points, on the structure relaxed from parallel spins. With the two compared states relaxed and with the full k-points, this state lies 7.3 meV per Mn below parallel spins. The list leaves out further states, from +5.2 up."]}}